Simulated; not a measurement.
{"defect": "a dangling bond on N, backed by two Si", "passivant": "Se in place of the N", "place": "5.4 Å into the amorphous Si₃N₄ from interface 1, the Ga face, (0001), of GaN under Si₃N₄", "stack": "Si₃N₄ on the polar faces of GaN", "series": ["one dangling bond's passivants (at H182, a dangling bond on N, backed by two Si) in a stack of Si₃N₄ on the polar faces of GaN, by the passivant", "Se in place of the N on the dangling bonds in a stack of Si₃N₄ on the polar faces of GaN"], "model": "The clean cell has 292 atoms and is 11.5 × 11.5 Å in the plane. It repeats 12 Å of GaN and 11 Å of amorphous Si₃N₄, with no vacuum. In the plane the GaN has r²SCAN's lattice constant (a = 3.184 Å). The film is one small network of about 3.0 g/cm³, which stands in for the glass. 10% of its atoms are H, which its band edges and permittivity leave out. Interface 1 has 13 Ga–N bonds to the film. Interface 2 has seven N–Si bonds to the film, with three threefold N atoms left unbonded to it. Both faces' bonding was chosen by counting electrons, to fill every bond and to offset the crystal's polarisation. In r²SCAN the highest filled level, which lies mostly on N in the film, is 0.4 eV over the channel's valence edge. The cell has one twofold N atom, five fourfold N atoms and one fivefold Si atom. The cell is one of 48 networks that were annealed by switching bonds under a model of springs, with 21 H atoms on chosen sorts of site. The learned potential PET-MAD relaxed the lowest, and r²SCAN chose among eight for a low energy, a clean gap, a small field in the channel and a usual density. The cell was aged until 47 anneals and pushes with PET-MAD proposed nothing that r²SCAN put 0.01 eV lower. r²SCAN then relaxed its atoms and its period. A real interface has many local structures, and this is only one.", "method": "Plane-wave PAW DFT in our DFT code, with waves that fade out about a cutoff of 510 eV and end at 561, the one k-point (¼, ¼, ¼) and 0.01 eV of Gaussian smearing. The meta-GGA r²SCAN and the screened hybrid HSE06 each relaxed all the atoms, at a fixed lattice. The learned potential PET-MAD, which knows no charge, relaxed 11 starts of the bare defect and 15 with the passivant, and proposed their forms. Rough neutral single points, and then the relaxed states' orbitals, suggested which charges could be stable with the Fermi level between about 0.1 and 4.8 eV on HSE06's scale below. No charge past ±4 was tried, nor past ±2 in a cell that differs from the clean one only by an O atom or an added H. r²SCAN relaxed the likeliest forms, and any that were built by rule, with the charge +1, 0 or −1 when bare and +4, +3, +2, +1 or 0 with the passivant. HSE06 relaxed the lowest of them, and further starts. Each charge's lowest state was then solved again with a free spin and a search for lower electronic states. A charge counts only if it stays at the defect, and its periodic images are removed by this study's own solution of Komsa and Pasquarello's model for layered dielectrics. The single points are only of the charges that HSE06 holds. So small a cell can't show a shallow level. A layer's band edges are calculated apart, in the same functional on a k-mesh, and lined up by the potential at its inner atoms. They are the bulk material's, and lack a thin layer's confinement, though a monolayer's are those of the lone sheet. A crystal's have r²SCAN's shift from spin–orbit coupling, which nothing else has, and a glass's lie in the tails of its bands. No energy has vibrations or temperature.", "known_errors": "Against 10 measured activation energies of H₂'s reaction with dangling bonds and of the H's loss, with zero-point terms, HSE06 was 0.35 eV off on average (16% of their size). That missed our marks, but beat predicting no change between like cases. The others' mean misses were: HISS 0.36 eV (17%), r²SCAN 0.39 eV (18%). At the Si and Ge of a channel, its barriers counted from H₂ in the gas were on average 0.33 eV too low (21%), and its energies to free an H atom 0.48 eV too high (18%). Some of the measured barriers count from H₂ dissolved in the oxide, which could move that first error by 0.1 eV (6%) either way. Those are all in Si, SiGe, SiC or SiO₂, and no other material's, passivant's or step's energy was checked. r²SCAN's anharmonic X–H stretches were on average 2.6% from 12 measured ones, some of them on free surfaces. That failed our check, as it did no better between like cases than predicting no change. Against 10 measured levels of dangling bonds at Si and SiC under SiO₂, HSE06 was 0.58 eV off on average (28% of the gap). That failed our check, as it did no better between like cases than predicting no change. On Si its +1/0 levels were on average 0.31 eV too low (28%), and its 0/−1 levels 0.13 eV too high (12%). On SiC those of a C adatom over a second-layer C, which may not be the measured centre, were 2.01 eV too high (62%). On the hollow site, which was tried afterwards, its +1/0 level was 0.43 eV too low (13%), and its 0/−1 level 0.92 eV too high (28%). Against 46 measured levels of main-group defects in bulk crystals, placed in the middle of such stacks' channels, HSE06 gave a value for 43, and was 0.13 eV off on average (7% of the gap). That missed our marks, but beat predicting no change between like cases. Against 24 measured levels of transition metals placed likewise, HSE06 was 0.18 eV off on average (13% of the gap). That passed our check. Against 9 measured levels in insulators, which are less surely assigned, HSE06 gave a value for 7, and was 0.54 eV off on average (8% of the insulator's calculated gap), mostly too low. That missed our marks, but beat predicting no change between like cases. Against 36 measured valence offsets at insulators, HSE06 was 0.73 eV off on average (36% of their size), mostly too low. That missed our marks, but beat predicting no change between like cases. HSE06's isotropic hyperfine couplings were a median of 22% from 9 measured ones. That missed our marks, but beat predicting no change between like cases. This stack's HSE06 barrier for holes from amorphous Si₃N₄ into GaN, at its (0001) face, is 0.10 eV (23%) over the median of 4 laboratories' measurements, which span 1.6 eV. This stack's HSE06 barrier for holes from GaN into amorphous Si₃N₄, at its (000-1) face, is 0.51 eV (11% of the latter layer's calculated gap) under the median of 2 laboratories' measurements. At the nitride's K centre (a dangling bond on Si with three N behind it), HSE06 had the neutral's spin on that Si, as measured, at 6 of 6 sites, and the measured negative U at 2 of 6 sites (with no value at 1). The mean of its two levels was 1.22 eV too low (27% of the gap). This is no independent check. A 4×4 k-mesh moved r²SCAN's formation energies of seven defects by up to 0.03 eV (about 1%) in a stack on Si that is 12 Å wide, and a Si vacancy's by 0.18 eV (about 5%) in one of 11 Å. The search for forms had one round unless the method says two, and it can miss a lower one, above all in a glass. After one round, a harder search put some charge over 0.1 eV lower in r²SCAN in 18 of 70 random defects, by 0.55 eV on average (19% of those formation energies) and up to 1.3. After two, a third round did so in 8 of 50 others, by 0.47 eV on average (23% of those formation energies) and up to 1.0. A state with fewer than two unpaired electrons had our DFT code's light search for lower electronic states, and its standard one lowered none of 180 such states. In 139 defects, VASP's r²SCAN levels on the same structures differed by 0.02 eV on average (0.8% of the first layer's HSE06 gap). In 73 cases drawn at random, a wider search from another seed found a passivated form over 0.1 eV lower in r²SCAN for 21, by up to 3.44 eV (74% of its binding energy). In 69 cases, VASP's r²SCAN binding energy on the same structures differed by 0.03 eV on average (0.5%).", "notes": ["Where a charge has rebonded, that goes into its binding and reaction energies too.", "In HSE06 the valence band of amorphous Si₃N₄ reaches into the gap of GaN, to 0.37 eV, so a level or a Fermi level under that lies in that band.", "Bare: The defect may have further levels in its own layer's wider gap, since a charge whose orbital lies in the bands of GaN can't be kept on it here.", "With the passivant: In HSE06's charge +2 every held start rebonded, so that the defect left the site at which it was made, or spread into the glass. A level to a charge that stayed includes that rearrangement, which needn't be undone when the carrier returns.", "With the passivant: The defect may have further levels in its own layer's wider gap, since a charge whose orbital lies in the bands of GaN can't be kept on it here."], "conventions": "Edges, levels and orbitals count from each functional's own valence edge of GaN, where that layer comes nearest to the bare defect. A built-in field makes that edge vary with depth, which moves any energy that changes the charge. A binding energy is what it takes to remove the passivant, and a reaction energy is negative where passivation gives energy off. A solid element has its r²SCAN structure, a dense k-mesh, and no spin unless it's Cr, Mn, Fe, Co or Ni. An energy at an edge or at mid-gap has the Fermi level there in GaN, and each defect in its lowest held charge. Atoms keep their numbers in the clean stack, added ones follow those, and z runs across the layers. Each near atom is at its periodic image nearest the defect, so a bond may cross the cell's edge. An IAO charge is an atom's charge in our DFT code's intrinsic atomic orbitals.", "band_edges_eV": {"HSE06": {"GaN": {"valence": 0.0, "conduction": 3.21}, "amorphous Si₃N₄": {"valence": 0.37, "conduction": 4.82}}, "HISS": {"GaN": {"valence": 0.0, "conduction": 4.06}, "amorphous Si₃N₄": {"valence": 0.3, "conduction": 5.57}}, "TASK": {"GaN": {"valence": 0.0, "conduction": 3.11}, "amorphous Si₃N₄": {"valence": 0.44, "conduction": 4.95}}, "r²SCAN": {"GaN": {"valence": 0.0, "conduction": 2.36}, "amorphous Si₃N₄": {"valence": 0.46, "conduction": 4.01}}, "G₀W₀ from HSE06, in the bulk crystal, on HSE06's scale, with no like correction to the defect's levels": {"known_error": "G₀W₀'s edges aren't shown to be better than the hybrids'. It has no vertex terms or vibrations, its gap of Si is 1.41 eV, or 26% over the 1.12 measured at room temperature, and a start from r²SCAN made seven crystals' gaps 6 to 15% narrower.", "GaN": {"valence": -0.8, "conduction": 3.11}}}, "reaction_energy_at_mid-gap_eV": {"exchanging atoms with trigonal Se and N₂ molecules": {"HSE06": 0.39, "HISS": 0.3, "r²SCAN": 0.74}}, "effect on the gap of GaN": {"bare, it has a deep level in the gap; with the passivant, it has a deep level in the gap, with a charge that has rebonded": ["HSE06", "HISS", "TASK", "r²SCAN"]}, "lowest_held_charges_as_the_Fermi_level_rises_through_that_gap": {"bare": {"HSE06": ["+1", "0", "−1"], "HISS": ["+1", "0", "−1"], "TASK": ["+1", "0", "−1"], "r²SCAN": ["+1", "0", "−1"]}, "passivated": {"HSE06": ["+2", "0"], "HISS": ["+2", "0"], "TASK": ["+2", "0"], "r²SCAN": ["+2", "0"]}}, "charge_transition_levels_eV": {"bare": {"+1/0": {"HSE06": 1.6, "HISS": 1.91, "TASK": 0.82, "r²SCAN": 0.81}, "0/−1": {"HSE06": 1.8, "HISS": 2.21, "TASK": 1.33, "r²SCAN": 1.35}}, "passivated": {"+2/+1, which are never the lowest together in HSE06": {"HSE06": 2.04, "HISS": 2.35, "TASK": 1.38, "r²SCAN": 1.3}, "+2/0": {"HSE06": 1.58, "HISS": 1.87, "TASK": 0.99, "r²SCAN": 0.99}, "+1/0, which are never the lowest together in HSE06": {"HSE06": 1.12, "HISS": 1.4, "TASK": 0.6, "r²SCAN": 0.68}}}, "agreement_of_the_functionals": {"all_give_the_reaction_with_the_elements_one_sign": true}, "bare_at_mid-gap_in_HSE06": [{"charge": "0", "net_spin_moment_mu_B": 1, "atoms": [{"atom": "N181", "bonds_angstrom": {"Si232": 1.685, "Si203": 1.685}, "bond_angles_degrees": [140.0], "iao_charge": -0.89, "iao_charge_in_the_clean_stack": -1.04}], "largest_move_of_a_host_atom_angstrom": {"within 5 Å": 0.13, "beyond": 0.02}, "hirshfeld_spins": {"N181": 0.59, "N281": 0.2}, "hyperfine_couplings_MHz": [{"atom": "N181", "isotope": "N-14", "isotropic": 29.6, "principal_values": [-4.2, -2.8, 95.7]}, {"atom": "Si203", "isotope": "Si-29", "isotropic": 35.7, "principal_values": [31.1, 37.0, 39.1]}, {"atom": "N281", "isotope": "N-14", "isotropic": 8.4, "principal_values": [-5.1, -5.0, 35.4]}, {"atom": "Si232", "isotope": "Si-29", "isotropic": 16.9, "principal_values": [11.9, 19.2, 19.7]}], "localised_orbitals": [{"eV": 2.62, "spin": "down", "filling": 0.0, "share_on_the_near_atoms": 0.9, "largest_shares": {"N181": 0.55, "N281": 0.19}}], "included_correction_for_periodic_images_eV": 0.0}], "passivated_in_HSE06": [{"charge": "+2", "net_spin_moment_mu_B": 0, "atoms": [{"atom": "Se293", "bonds_angstrom": {"N277": 1.845, "Si203": 2.361, "Si232": 2.401}, "bond_angles_degrees": [98.7, 103.2, 108.2], "iao_charge": 0.34}, {"atom": "Si226", "bonds_angstrom": {"N179": 1.705, "N282": 1.741, "N251": 1.747, "N183": 1.883}, "bond_angles_degrees": [87.3, 102.0, 107.6, 112.3, 123.1, 123.6], "iao_charge": 1.48, "iao_charge_in_the_clean_stack": 1.49}, {"atom": "N277", "bonds_angstrom": {"Si197": 1.809, "Si194": 1.811, "Se293": 1.845}, "bond_angles_degrees": [85.9, 107.3, 113.0], "iao_charge": -0.95, "iao_charge_in_the_clean_stack": -1.11}], "new_bonds_angstrom": {"N183–Si226": 1.88, "N185–Si194": 2.15, "Si203–Se293": 2.36, "Si232–Se293": 2.4, "N277–Se293": 1.84}, "broken_bonds_angstrom": {"Si226–N277": 3.57}, "largest_move_of_a_host_atom_angstrom": {"within 5 Å": 1.12, "beyond": 0.85}, "localised_orbitals": [{"eV": 3.89, "spin": "both", "filling": 0.0, "share_on_the_near_atoms": 0.68, "largest_shares": {"Se293": 0.28, "N277": 0.17, "Si197": 0.04, "Si232": 0.04}}], "included_correction_for_periodic_images_eV": 0.38}, {"charge": "+1", "net_spin_moment_mu_B": 1, "atoms": [{"atom": "Se293", "bonds_angstrom": {"Si203": 2.264, "Si232": 2.337}, "bond_angles_degrees": [104.2], "iao_charge": 0.02}], "new_bonds_angstrom": {"Si203–Se293": 2.26, "Si232–Se293": 2.34}, "largest_move_of_a_host_atom_angstrom": {"within 5 Å": 0.36, "beyond": 0.08}, "hirshfeld_spins": {"Se293": 0.54, "N277": 0.17}, "hyperfine_couplings_MHz": [{"atom": "Se293", "isotope": "Se-77", "isotropic": 203.9, "principal_values": [-130.1, -124.7, 866.5]}, {"atom": "N277", "isotope": "N-14", "isotropic": 30.6, "principal_values": [20.4, 20.6, 50.7]}, {"atom": "Si232", "isotope": "Si-29", "isotropic": 16.1, "principal_values": [15.0, 15.5, 17.7]}, {"atom": "Si203", "isotope": "Si-29", "isotropic": 14.2, "principal_values": [13.4, 13.5, 15.8]}], "localised_orbitals": [{"eV": 1.54, "spin": "down", "filling": 0.0, "share_on_the_near_atoms": 0.87, "largest_shares": {"Se293": 0.52, "N277": 0.16}}], "included_correction_for_periodic_images_eV": 0.12}, {"charge": "0", "net_spin_moment_mu_B": 0, "atoms": [{"atom": "Se293", "bonds_angstrom": {"Si203": 2.188, "Si232": 2.255}, "bond_angles_degrees": [105.1], "iao_charge": -0.35}], "new_bonds_angstrom": {"Si203–Se293": 2.19, "Si232–Se293": 2.25}, "largest_move_of_a_host_atom_angstrom": {"within 5 Å": 0.31, "beyond": 0.09}, "localised_orbitals": [{"eV": 0.54, "spin": "both", "filling": 1.0, "share_on_the_near_atoms": 0.66, "largest_shares": {"Se293": 0.2, "N281": 0.16, "N261": 0.12, "N292": 0.1}}, {"eV": 0.88, "spin": "both", "filling": 1.0, "share_on_the_near_atoms": 0.84, "largest_shares": {"Se293": 0.5, "N268": 0.09, "N277": 0.08}}], "included_correction_for_periodic_images_eV": 0.0, "near_atoms_angstrom": {"Se293": [0.0, 0.0, 0.0], "Si203": [0.39, 0.36, -2.12], "Si232": [-0.03, 2.05, 0.94], "N292": [-0.54, -0.39, 2.6], "N285": [-1.08, -2.31, -1.34], "N250": [1.07, 1.62, 2.15], "N277": [-2.92, -0.43, -0.2], "Si220": [1.1, 0.03, 2.78], "N291": [-1.19, 0.02, -2.76], "N281": [0.58, 1.99, -2.23], "Si205": [0.22, -3.0, -0.56], "N268": [2.33, -0.75, 1.93], "N241": [2.04, -0.25, -2.37], "Si216": [-0.52, -2.11, 2.47], "Si191": [1.78, 2.55, -1.12], "N267": [1.96, -2.58, -0.66], "N258": [-1.43, 2.33, 1.9]}}], "higher_forms_with_the_passivant": {"charge +1": {"r²SCAN": [{"eV_higher": 0.38, "net_spin_moment_mu_B": 1, "new_bonds_angstrom": {"N183–Si226": 1.77, "Si203–Se293": 2.26, "Si232–Se293": 2.31}, "broken_bonds_angstrom": {"N183–Si204": 3.1, "Si226–N277": 3.32}}]}}, "charges_tried_and_not_held_with_the_passivant": {"r²SCAN": {"+4": "a hole lay in the stack's own filled states, wholly or in part", "+3": "the charge or a change of bonds went elsewhere in the stack"}}, "run_times": ["r²SCAN relaxation in our DFT code, 8 runs (291 to 292 atoms): 60 to 963 s each on 16 vCPUs (AMD EPYC, Intel Xeon).", "search of the defect's forms with the learned potential PET-MAD, 2 runs (291 atoms): 223 to 246 s each on 16 vCPUs (AMD EPYC).", "r²SCAN single point with a search for lower states in our DFT code, 4 runs (291 to 292 atoms): 124 to 318 s each on 16 vCPUs (AMD EPYC, Intel Xeon).", "r²SCAN rough single points on the proposed forms in our DFT code, 4 runs (291 atoms): 32 to 177 s each on 16 vCPUs (AMD EPYC, Intel Xeon 6975P-C).", "HSE06 relaxation in our DFT code (292 atoms): 520 s on 16 vCPUs (AMD EPYC).", "HSE06 single point with a search for lower states in our DFT code, 4 runs (291 to 292 atoms): 599 to 2,573 s each on 32 vCPUs (AMD EPYC, Intel Xeon).", "HSE06 relaxation in our DFT code, 6 runs (291 atoms): 18 to 33 s each on one H100.", "HISS single point with a search for lower states in our DFT code, 6 runs (291 atoms): 53 to 89 s each on one H100.", "HISS single point with a search for lower states in our DFT code (292 atoms): 620 s on 32 vCPUs (AMD EPYC).", "TASK single point with a search for lower states in our DFT code, 6 runs (291 atoms): 13 to 17 s each on one H100.", "TASK single point with a search for lower states in our DFT code (292 atoms): 135 s on 16 vCPUs (AMD EPYC).", "r²SCAN relaxation in our DFT code, 13 runs (291 to 292 atoms): 13 to 38 s each on one H100.", "r²SCAN single point with a search for lower states in our DFT code, 3 runs (291 atoms): 13 to 19 s each on one H100.", "HSE06 single point with a search for lower states in our DFT code, 3 runs (291 atoms): 44 to 55 s each on one H100."]}